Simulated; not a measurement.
{"formula": "Y2InGe", "space_group": "P2_1/m", "property": "Bader charges", "method": {"name": "r²SCAN, with Bader's analysis of the density", "program": "our DFT code", "known_error": "In our tests on over 100 crystals, our DFT code's and VASP's mean charges of an element differed by 0.01 e in the median, and by about 0.3 e at most, in perchlorates, where our DFT code's match a calculation with all the electrons."}, "notes": ["A Bader charge is not an oxidation state: in a salt it's usually smaller, and in an alloy it also counts how the atoms share the space.", "Our own script averages the atoms' charges, and gives any maximum of the density on a bond between two like atoms of a non-metal or metalloid to those atoms.", "Electrons between the atoms, as in an electride, count as an atom's unless the density has a maximum there."], "values": {"mean_charges_e": {"Y": 1.56, "In": -1.33, "Ge": -1.78}, "mean_basin_volumes_Å3": {"Y": 18.0, "In": 34.0, "Ge": 31.8}}, "structure": {"cell": {"a": 6.008, "b": 4.096, "c": 8.688, "beta": 107.62}, "sites": [["Y", "2e", 0.1906, 0.25, 0.4192], ["Y", "2e", 0.7216, 0.25, 0.9397], ["In", "2e", 0.6225, 0.25, 0.2922], ["Ge", "2e", 0.1228, 0.25, 0.7957]], "relaxed_in": "r²SCAN", "starting_structure": "a calculated one from the Alexandria database"}, "ground_state": {"method": "r²SCAN", "program": "our DFT code", "energy_above_hull_meV_per_atom": 49, "magnetic_order": "none"}, "run_times": {"this_property": ["Our DFT code, r²SCAN single point with Bader charges (8 atoms, 420 k-points): 8 s on 16 vCPUs (AMD EPYC)."]}}